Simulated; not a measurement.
{"formula": "Ru2MnGa", "space_group": "Fm-3m", "property": "altermagnetism and spin splitting", "method": {"name": "r²SCAN", "program": "dft", "known_error": "Its classing of a given order agreed with a second analysis for all 137 antiferromagnets in our tests, so it is as sure as the calculated order and structure."}, "notes": ["In the calculated order, spins are opposed in half of the Mn–Mn pairs at 4.21 Å and in all at 5.96 Å. The real crystal's pattern can be another.", "The remaining notes are on the crystal's structure and ground state.", "r²SCAN can give a metal moments that are too large, or that the real one lacks, and can choose the wrong order."], "values": {"is_altermagnet": false, "largest_spin_moment_within_a_sphere_μB": 3.02}, "structure": {"cell": {"a": 5.96}, "sites": [["Ru", "8c", 0.25, 0.25, 0.25], ["Mn", "4a", 0, 0, 0], ["Ga", "4b", 0.5, 0.5, 0.5]], "relaxed_in": "r²SCAN", "starting_structure": "a calculated one from the Materials Cloud three-dimensional crystals database, as copied in the data set Massive Atomic Diversity"}, "ground_state": {"method": "r²SCAN", "program": "dft", "energy_above_hull_meV_per_atom": 0, "magnetic_order": "antiferromagnetic"}, "notes_on_the_results": {"notes": ["It isn't an altermagnet, since a translation takes one spin's atoms to the other's, which makes the two spins' bands the same at every k-point. None of the orders that were searched is one."]}}